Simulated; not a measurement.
{"formula": "Tm6ReO12", "space_group": "R-3", "property": "effective masses", "method": {"name": "r²SCAN without spin–orbit coupling or phonons, as the bare bands' conductivity masses, averaged over each edge's carriers at 300 K", "program": "Our DFT code and BoltzTraP2 26.3.1", "known_error": "We have no test on magnets or on bands as narrow as its electrons' and holes', whose masses depend strongly on the functional, and whose real carriers often hop as small polarons."}, "notes": ["A carrier's mass is the harmonic mean over directions.", "The distance to the next band is the least at one k-point, among the states within 0.1 eV of the edge.", "A density-of-states mass is that of one band with both spins which would hold as many carriers.", "Spin–orbit coupling on its heavy atoms can change the masses markedly.", "Real 4f levels, which are left out, can lie within the gap, and then take the place of a band edge.", "The moments are held in their order, which a real crystal may have lost at 300 K. Another order, even of nearly the same energy, can halve or double a heavy mass.", "Coordinates of k are in the reciprocal axes of the conventional cell.", "The remaining notes are on the crystal's structure and ground state.", "Tm is calculated as trivalent, with its 4f electrons held in the core, so their moment and levels are left out. Its PAW file is pslibrary's, regenerated with an added f projector that was set by agreement with VASP.", "Tm's empty 4f level may really lie below the conduction band, and narrow the gap.", "The ground state's values with spin–orbit coupling are our DFT code's without it, plus the changes that VASP finds in r²SCAN, since our DFT code can't add it with our PAW files that hold 4f electrons in the core.", "The magnetic orders were compared without spin–orbit coupling, which is strong on Re, and can change which is lowest.", "r²SCAN can choose the wrong magnetic order, or give one to a crystal that really has none."], "caution": "Some of these results are doubtful; see the notes after them.", "structure": {"cell": {"a": 9.605, "c": 9.116}, "sites": [["Tm", "18f", 0.0405, 0.2536, 0.6433], ["Re", "3a", 0, 0, 0], ["O", "18f", 0.0315, 0.2221, 0.3992], ["O", "18f", 0.0368, 0.1863, 0.8882]], "relaxed_in": "r²SCAN", "starting_structure": "a measured one from the Crystallography Open Database"}, "values": {"electron_mass_mₑ": 4.3, "electron_masses_by_direction_mₑ": {"in the ab plane": 5.0, "along c": 3.4}, "electron_density_of_states_mass_mₑ": 4.8, "effective_density_of_conduction_states_at_300_K_per_cm3": 2.6e+20, "conduction_bottom_at": "zone-boundary point k = (0.5, 0, 0.5)", "distance_to_the_next_conduction_band_of_its_spin_eV": 0.0, "distance_to_the_conduction_bottom_of_the_other_spin_eV": 0.33, "hole_mass_mₑ": 9.5, "hole_masses_by_direction_mₑ": {"in the ab plane": 19, "along c": 4.7}, "hole_density_of_states_mass_mₑ": 12, "effective_density_of_valence_states_at_300_K_per_cm3": 1e+21, "valence_top_at": "zone-boundary point k = (0.5, 0, 0.5)", "distance_to_the_next_valence_band_of_its_spin_eV": 1.74, "distance_to_the_valence_top_of_the_other_spin_eV": 1.82}, "ground_state": {"method": "r²SCAN", "program": "our DFT code", "energy_above_hull_meV_per_atom": 0, "magnetic_order_without_4f_moments": "ferromagnetic", "kind_of_order_is_decided_in_this_method": false}, "notes_on_the_results": {"notes": ["The gap of these bands, 0.45 eV, is well under HSE06's, 1.63, but HSE06 can overstate the gaps of such compounds, so either may be the nearer.", "The real crystal may be a metal, without these band edges.", "The remaining notes are on the crystal's structure and ground state.", "The magnetic order is undecided, since the lowest states are too close to rank with confidence.", "Without a U, the gap in r²SCAN of a compound with moments on an open d shell can be several times too narrow."]}, "run_times": {"this_property": ["Our DFT code, r²SCAN single point with band energies, 5 runs (19 atoms, 160 k-points, spin-polarised): from 14 s (bands at 21 k-points) to 55 s (bands at 320 k-points) on 16 vCPUs (AMD EPYC), summing to 3.1 min.", "BoltzTraP2, band interpolation and Boltzmann transport (19 atoms, 5 bands, 320 irreducible k-points): 6 s on 4 vCPUs (AMD EPYC).", "Together these used 49 vCPU-minutes."]}}